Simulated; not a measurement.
{"formula": "SrBi(CO3)2", "space_group": "C2/c", "property": "optical response and colour of a metal", "method": {"name": "r²SCAN", "program": "dft", "known_error": "In our tests on 21 metals, its reflectance near 633 nm missed the measured one by 4 percentage points in the median, but by 19 to 28 in copper, TiN and AuAl₂, and in an earlier test by 38 in VN."}, "notes": ["The spectrum is that of independent particles, without local fields or spin–orbit coupling. The free electrons' damping isn't calculated, but taken as 0.1 eV. The transitions between bands are smeared by 0.1 eV, and their lifetimes, which would smooth peaks and dips, are left out.", "A reflectance is a flat surface's at normal incidence, and the colour is that of its mirror reflection in daylight. They and ε are means over polarisations. The film is free-standing and has that mean ε, and the sunlight is AM1.5G. The sphere is far smaller than the wavelength, and a value for a range is a mean over photon energy.", "The lowest plasmon is taken as the first energy at which ε₁ rises through zero with an ε₂ under 2, or under 5 if that zero is sharp. The strongest peak of energy loss can lie far higher."], "caution": "Some of these results are doubtful; see the notes after them.", "values": {"unscreened_plasma_energy_of_free_electrons_eV": 2.41, "least_unscreened_plasma_energy_over_polarisations_eV": 0.23, "polarisation_of_plasmon_and_onset": "in the direction in which the crystal conducts best", "lowest_plasmon_eV": 2.62, "interband_onset_eV": null, "width_of_clear_window_above_plasmon_eV": 1.01, "reflectance_percent": {"450 nm": 10, "550 nm": 38, "633 nm": 39, "650 nm": 39}, "permittivity_at_633_nm": {"ε1": 1.8, "ε2": 0.09}, "interband_ε2": {"0.5 eV": 0.29, "0.75 eV": 0.06, "1 eV": 0.03, "1.25 eV": 0.02, "1.5 eV": 0.01, "2 eV": 0.01, "3 eV": 0.21, "5 eV": 1.1}, "colour_CIELAB": {"L*": 67, "a*": -11, "b*": 37, "C*": 39}, "sunlight_absorbed_by_an_opaque_piece_percent": 66, "daylight_through_a_10_nm_film_percent": 99, "width_of_hyperbolic_range_eV": 2.28, "absorption_of_a_small_sphere_in_water_um2_per_um3": {"400 to 700 nm": 20, "700 to 1350 nm": 3.8}, "mean_interband_ε2_from_800_to_2500_nm": 0.05}, "structure": {"cell": {"a": 9.516, "b": 8.844, "c": 6.722, "beta": 107.8}, "sites": [["Sr", "4e", 0, 0.0764, 0.25], ["Bi", "4e", 0, 0.5336, 0.25], ["C", "8f", 0.2247, 0.1264, 0.6613], ["O", "8f", 0.1028, 0.1926, 0.6406], ["O", "8f", 0.1477, 0.3138, 0.2567], ["O", "8f", 0.221, -0.0127, 0.5952]], "relaxed_in": "r²SCAN", "starting_structure": "a calculated one from the Alexandria database"}, "ground_state": {"method": "r²SCAN", "program": "dft", "energy_above_hull_meV_per_atom": 87, "magnetic_order": "none"}, "notes_on_the_results": {"notes": ["The free electrons' plasma energy is 2.41 eV (4.2 along c, 0.2 perpendicular to the bc plane and 0.2 along b). The plasmon is given for light polarised in the direction in which the crystal conducts best. With the transitions between bands, the lowest plasmon lies at 2.62 eV, where that polarisation's ε₁ rises through zero and ε₂, with the free electrons' part, is 0.14.", "Up to 8 eV, the mean ε₂ of the transitions between bands has a local peak of 3.7 at 6.4 eV. For light polarised in the direction in which the crystal conducts best, the ε₂ of the transitions between bands is already over 1 at 0.3 eV, the lowest energy that is looked at, so no onset is given. But it falls under 1 higher up. Counting only energies below 5 eV, it stays there longest from 0.48 eV, and that stretch ends at 3.63 eV. It stays under 1 from the plasmon up to 3.63 eV, which is a clear window of 1.01 eV.", "At 633 nm, by axis, ε is −2.9 + 0.24i along c, 3.9 + 0.03i along b and 4.4 + 0.00i perpendicular to the bc plane. Depending on the polarisation, the reflectance runs from 11 to 93%, a contrast of 82 points.", "Between 0.5 and 5 eV, a small sphere of it in water absorbs with its most prominent peak at 1.86 eV, where its cross-section for each volume is 239 μm² per μm³ and ε is −3.5 + 0.27i for the polarisation that absorbs most. The sphere's plasmon needs ε₁ near −3.5 and a small ε₂.", "From 0.3 eV, the lowest energy that is looked at, to 2.58 eV the crystal is hyperbolic: ε₁ is negative for one polarisation and positive for another, and in both larger in size than ε₂. The loss matters least at 1.58 eV, where ε is −6.0 + 0.45i along c and 4.3 + 0.00i perpendicular to the bc plane. Its upper end is set by the negative ε₁, and just beyond it ε is −0.09 + 0.13i along c.", "Its free electrons move almost only along one direction. Such a metal often opens a gap by a Peierls distortion, which needs a larger cell or less symmetry than the relaxation allows.", "The remaining notes are on the crystal's structure and ground state.", "The ground state's bands, in r²SCAN, touch or overlap only slightly, and that functional can close a real gap."]}, "run_times": {"this_property": ["r²SCAN single point with independent-particle optics (20 atoms, 245 k-points, 163 bands, k·p interpolation between the k-points): 52 s on 16 vCPUs (AMD EPYC)."]}}